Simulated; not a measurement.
{"subject": "a clean grain boundary", "material": "Zr (hcp)", "boundary": "(32-52) twin boundary", "method": "Plane-wave PAW DFT in our DFT code, at 0 K, without vibrations or spin–orbit coupling. The cell is a periodic bicrystal of 88 atoms, with two equivalent boundaries about 14 Å apart. r²SCAN relaxed its atoms (to 0.01 eV/Å, from a shaken start in place of the program's test for saddles) and its third vector, with the other two held at r²SCAN's bulk lattice. The boundary's energy is the bicrystal's excess over the perfect crystal, on the same k-points in the plane. The work of separation is the energy to part one boundary into two faces in the same repeat, so it has no plastic work and no larger reconstruction. The faces are as the cut leaves them, and may keep part of the boundary. r²SCAN relaxed the faces on a coarser mesh, and their energy is on the bicrystal's. The values in PBEsol and RPBE are single points on r²SCAN's structures, scaled evenly to each method's own bulk volume. The bicrystal's mesh has 42 k-points, a Gaussian smearing of 0.15 eV is extrapolated to none, and the smooth cutoff's middle is 450 eV in r²SCAN, 450 eV in PBEsol and 450 eV in RPBE. The search for lower electronic states was on for these energies.", "search": "Potentials only proposed the structures. 13,300 trials, many with annealing, varied the grains' slide and the boundary's number of atoms, in repeats of up to 2 coincidence cells. Most ran on the learned potential NEP89, and the learned potential PET-MAD ranked the best. The first two searches, which were independent, ended on the same energy. r²SCAN relaxed 5 candidates, and this is the lowest that ended soundly, or the simplest within 0.003 J/m² plus 0.7% of it. The cut is the weakest that the potential found among 80 flat and wavy ones, with the two weakest compared in r²SCAN.", "lab_check": "This sort missed its lab check, of clean boundaries in metals. The median of three of our higher-energy boundaries stood for a polycrystal. The energies were measured hot, and ours are at 0 K. Works of separation are unchecked.", "our_tests": "These are of samples from all our crystals. Of 62 boundaries searched again, about three times as long and from other seeds, 4 fell by 3 to 5% in energy and no other by over 1%. In 30, grains 1.7 times as thick changed the energy by 1.3% on average (at most 6.5%), and the excess volume by 0.03 Å (10% of its mean). Relaxing 13 again, with no symmetry and the program's own tolerances and test for saddles, left 12 within 0.5%, while one grain of the other transformed. On six, VASP's r²SCAN was within 3% of our DFT code's in the work of separation, and in the energy within 4%, or 0.003 J/m² for a twin of 0.02.", "doubts": ["In our r²SCAN single points the ω phase lies about 15 meV an atom below hcp, so an ω-like core would be favoured.", "Some of these results are doubtful; see the notes after them."], "geometry": {"relation": "The upper grain is the lower one turned by 180° about the boundary's normal.", "disorientation_deg": 31, "lower_grain's_directions": {"x": "[-12-1-3]"}, "r²SCAN_lattice_constants_A": [3.245, 3.245, 5.154], "in_series": ["twins by 180° about the boundary's normal"]}, "boundary_energy_J_m2": {"r²SCAN": 0.621, "PBEsol": 0.542, "RPBE": 0.578}, "work_of_separation_J_m2": {"r²SCAN": 3.05, "PBEsol": 3.28, "RPBE": 2.65}, "agreement": "The methods agree on the sign of the boundary's energy, and span 13% of r²SCAN's value. The methods agree on the sign of the work of separation, and span 21% of r²SCAN's value.", "r²SCAN_plain_faces": {"about": "r²SCAN relaxed the perfect crystal's slab, 14 Å thick or more and in its smallest repeat, at the flat cut on this plane that the potential found weakest. Where the grains' planes differ, it's the mean of their two slabs. The work to those faces is the work of that cleaving less the boundary's energy.", "work_of_cleaving_the_perfect_crystal_J_m2": 3.64, "work_of_separation_to_those_faces_J_m2": 3.02}, "r²SCAN_form": {"about": "A bond joins atoms within 3.9 Å. An atom is disturbed if its nearest shells, of twelve or more atoms, lie, as a root mean square, over a tenth of the shortest bond from their places in either grain. A hole's radius is the distance from its middle to the nearest nucleus. Counts are for one boundary.", "excess_volume_A3_per_A2": 0.04, "repeat_in_coincidence_cells": 1, "repeat's_area_A2": 75.2, "the_boundary's_plane_is": "a glide plane", "disturbed_atoms_per_nm2": 26.6, "net_bonds_missing_per_nm2": 0.0, "bonds_cut_in_separation_per_nm2": 38.6, "shortest_distances_A": {"bicrystal": {"Zr–Zr": 2.67}, "bulk": {"Zr–Zr": 3.19}}, "roomiest_hole's_radius_A": {"bicrystal": 2.29, "bulk": 2.27}}, "r²SCAN_sites": {"about": "The 12 most disturbed of the boundary's unlike sites, and then the bulk's.", "columns": ["element", "height_over_the_boundary_A", "in_each_repeat", "bonds", "shortest_bond_A", "mean_bond_A", "voronoi_volume_A3"], "rows": [["Zr", 0.59, 2, 12, 2.67, 3.21, 22.5], ["Zr", 0.39, 2, 12, 3.09, 3.21, 23.2], ["Zr", 1.97, 2, 12, 2.67, 3.2, 21.8], ["Zr", 0.35, 2, 12, 3.1, 3.27, 24.6], ["Zr", 1.56, 2, 11, 3.01, 3.23, 24.9], ["Zr", 1.03, 2, 13, 3.05, 3.3, 24.0], ["Zr", 2.38, 2, 11, 2.9, 3.25, 24.5], ["Zr", 3.63, 2, 12, 3.04, 3.26, 24.1], ["Zr", 1.98, 2, 12, 3.05, 3.24, 23.6], ["Zr", 4.79, 2, 12, 2.91, 3.23, 23.1], ["Zr", 2.59, 2, 12, 3.09, 3.21, 23.1], ["Zr", 3.38, 2, 12, 3.06, 3.2, 23.2], ["Zr", "bulk", null, 12, 3.19, 3.22, 23.5]]}, "r²SCAN_other_forms": [{"repeat_in_coincidence_cells": 1, "boundary_energy_J_m2": 0.646, "excess_volume_A3_per_A2": -0.02}, {"repeat_in_coincidence_cells": 2, "boundary_energy_J_m2": 0.685, "excess_volume_A3_per_A2": 0.05}], "r²SCAN_structure": {"about": "The relaxed bicrystal, in Cartesian Å. One boundary lies at z = 13.80, and the other at about 0.", "cell": [[6.091, 0.0, 0.0], [0.826, 12.339, 0.0], [0.0, 0.0, 27.59]], "atoms": ["Zr 3.20 8.90 0.35", "Zr 4.86 1.70 0.39", "Zr 3.40 4.46 0.59", "Zr 1.58 11.49 1.03", "Zr 5.23 6.65 1.56", "Zr 0.56 3.71 1.97", "Zr 4.74 11.04 1.98", "Zr 2.17 6.38 2.38", "Zr 2.69 1.56 2.59", "Zr 0.90 9.05 2.87", "Zr 5.72 1.16 3.38", "Zr 4.13 4.12 3.63", "Zr 3.95 8.55 3.80", "Zr 2.57 11.39 4.25", "Zr 6.11 6.42 4.73", "Zr 1.26 3.51 4.79", "Zr 5.63 10.97 5.07", "Zr 3.50 1.51 5.62", "Zr 3.08 6.06 5.83", "Zr 1.73 8.87 6.00", "Zr 0.45 1.04 6.47", "Zr 5.14 3.93 6.88", "Zr 4.82 8.41 6.91", "Zr 3.42 11.30 7.32", "Zr 2.14 3.47 7.79", "Zr 0.79 6.28 7.97", "Zr 6.46 10.83 8.18", "Zr 4.33 1.37 8.72", "Zr 2.61 8.82 9.01", "Zr 3.85 5.92 9.07", "Zr 1.30 0.95 9.54", "Zr 6.01 3.78 10.00", "Zr 5.83 8.22 10.16", "Zr 4.24 11.18 10.41", "Zr 2.97 3.29 10.92", "Zr 1.18 10.78 11.20", "Zr 1.70 5.96 11.42", "Zr 5.22 1.30 11.81", "Zr 3.31 8.63 11.82", "Zr 4.73 5.69 12.23", "Zr 2.29 0.85 12.77", "Zr 6.56 7.88 13.21", "Zr 5.10 10.63 13.41", "Zr 0.67 3.44 13.45", "Zr 3.72 3.44 14.14", "Zr 2.06 10.63 14.18", "Zr 3.51 7.88 14.38", "Zr 5.33 0.85 14.82", "Zr 1.69 5.69 15.36", "Zr 6.36 8.63 15.77", "Zr 2.18 1.30 15.78", "Zr 4.74 5.96 16.17", "Zr 4.22 10.78 16.39", "Zr 6.02 3.29 16.67", "Zr 1.20 11.18 17.18", "Zr 2.78 8.22 17.43", "Zr 2.97 3.78 17.59", "Zr 4.35 0.95 18.05", "Zr 0.80 5.92 18.52", "Zr 5.66 8.82 18.59", "Zr 1.29 1.37 18.87", "Zr 3.42 10.83 19.41", "Zr 3.83 6.28 19.62", "Zr 5.19 3.47 19.80", "Zr 6.46 11.30 20.27", "Zr 1.78 8.41 20.68", "Zr 2.09 3.93 20.71", "Zr 3.50 1.04 21.12", "Zr 4.77 8.87 21.59", "Zr 6.13 6.06 21.76", "Zr 0.45 1.51 21.97", "Zr 2.58 10.97 22.52", "Zr 4.30 3.51 22.80", "Zr 3.07 6.42 22.86", "Zr 5.61 11.39 23.34", "Zr 0.90 8.55 23.79", "Zr 1.09 4.12 23.96", "Zr 2.67 1.16 24.21", "Zr 3.94 9.05 24.72", "Zr 5.74 1.56 25.00", "Zr 5.22 6.38 25.21", "Zr 1.70 11.04 25.61", "Zr 3.60 3.71 25.62", "Zr 2.18 6.65 26.03", "Zr 4.63 11.49 26.56", "Zr 0.36 4.46 27.00", "Zr 1.81 1.70 27.20", "Zr 6.24 8.90 27.24"]}, "notes_on_the_results": {"doubts": ["Few or none of the search's random starts led straight to this form, so a lower one may well exist.", "A lower candidate was set aside, since its grains had distorted to their middles or its relaxation hadn't ended.", "With all its atoms free, the cleaved cell's thin grains or its second boundary changed, and r²SCAN's work of separation was 2.45 J/m². So the half of it around that boundary was held, which can leave the work a few per cent high.", "On the final mesh the cleaved cell has a force of 0.4 eV/Å left, counting its held atoms.", "The grains are distorted even in their middles (an atom's neighbours lie up to 0.25 Å from their places), so the two boundaries interact. ", "Its other forms may differ from it only in their grains' thickness.", "In r²SCAN and RPBE the cleaved cell is spin-polarised."]}, "run_times": ["search for the boundary's low forms, on the learned potential NEP89 (in LAMMPS) and the learned potential PET-MAD, 4 runs: 895 to 1,186 s each on 16 vCPUs (AMD EPYC, Intel Xeon).", "r²SCAN relaxation of the bulk, in our DFT code (2 atoms): 30 s on 16 vCPUs (AMD EPYC).", "r²SCAN relaxation of one form of the boundary, with single points of it and of the perfect crystal, in our DFT code, 4 runs (88 to 92 atoms): 682 to 1,227 s each on 16 vCPUs (AMD EPYC 9755, Intel Xeon).", "r²SCAN relaxation of one form of the boundary, with single points of it and of the perfect crystal, in our DFT code (174 atoms): 822 s on 32 vCPUs (AMD EPYC).", "r²SCAN single points of the bicrystal and the perfect crystal, in our DFT code, 3 runs (88 to 174 atoms): 93 to 176 s each on one H100.", "search for the weakest cut, on the learned potential PET-MAD, 2 runs (88 atoms): 95 to 107 s each on 16 vCPUs (AMD EPYC).", "r²SCAN relaxation and single point of the cleaved cell, in our DFT code, 4 runs (46 to 88 atoms): 90 to 303 s each on one H100.", "PBEsol relaxation of the bulk, in our DFT code (2 atoms): 18 s on 16 vCPUs (AMD EPYC).", "PBEsol single points of the bicrystal and the perfect crystal, in our DFT code (88 atoms): 37 s on one H100.", "PBEsol single point of the cleaved cell, in our DFT code (88 atoms): 43 s on one H100.", "RPBE relaxation of the bulk, in our DFT code (2 atoms): 19 s on 16 vCPUs (AMD EPYC).", "RPBE single points of the bicrystal and the perfect crystal, in our DFT code (88 atoms): 53 s on one H100.", "RPBE single point of the cleaved cell, in our DFT code (88 atoms): 108 s on one H100.", "search for the perfect crystal's weakest flat cut, on the learned potential PET-MAD (46 atoms): 22 s on 8 vCPUs (Intel Xeon)."]}